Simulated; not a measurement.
{"reaction": "S(NEtMe)2 → S(NHMe)(NEtMe) + C2H4", "what": "Loss of an alkene from NEtMe in bis(ethylmethylamido)sulfur, in the gas", "ligands": {"NEtMe": "ethylmethylamido", "NHMe": "methylamido"}, "about": "Each species is calculated as one uncharged molecule in vacuum, in its lowest form found, whatever its form in a real solid, liquid or vapour. Molecules are chosen to fill series, and some have never been made.", "series": ["Loss of an alkene from NEtMe in M(NEtMe)2, in the gas", "Loss of an alkene from X in SX2, in the gas"], "method": {"program": "The DFT code, in Gaussian basis sets, with all electrons and scalar relativity (X2C).", "structures": "Shapes, conformers and spins were searched with the learned potential OrbMol-v2. The lowest few of each spin were then relaxed in PBE0-D3(BJ), which also gave the harmonic vibrations. That used x2c-TZVPPall on C and H, and the energies' basis on other atoms.", "energies": "Single points on those structures, each with a search for lower electronic states, in x2c-TZVPPall (quadruple zeta from K on) with added diffuse functions, and with no counterpoise correction. Open shells are unrestricted, and so is a singlet where that lowers it. Each species has the spin that is lowest in ωB97M-V, which is the main method. ωB97M(2) is a double hybrid.", "CCSD(T)": "On restricted Hartree–Fock orbitals, in x2c-TZVPPall, plus MP2's change on going to x2c-QZVPPall with added diffuse functions. Hf to Hg instead have cc-pwCVTZ-PP and cc-pwCVQZ-PP, with core potentials. The valence is correlated, with any shells just under it, and the rest is frozen. It isn't extrapolated to a complete basis.", "thermal_terms": "An ideal gas at 1 bar, of rigid rotors with PBE0-D3(BJ)'s unscaled harmonic vibrations. The entropy of modes under about 100 cm⁻¹ is damped by Grimme's formula. Only one conformer counts, so entropies and free energies of floppy molecules are rough. All the methods share these terms, and the spin–orbit shift.", "charges_and_bond_orders": "Intrinsic charges and spin populations come from the DFT code's own form of intrinsic atomic orbitals, and bond orders are Wiberg–Mayer indices in similar orbitals.", "spin_orbit_coupling": "Only degenerate radicals' first-order lowering is counted, from their PBE0 orbitals, or for a free atom from the DFT code's built-in PBE atom."}, "check_against_measurements": "This kind of step is unchecked, as the check had no such case. On 16 measured enthalpies of reductive elimination (of H2, CH4, SiH4 or a halogen, mostly from groups 13 and 14), ωB97M-V is off by a mean of 11 kJ/mol (3.7%), and passes the marks that were set beforehand.", "check_of_the_search": "Of 139 random reactions that were searched again, with 2.5 times the effort and other random starts, 0 of 263 species and 2 of 32 saddles came out over 4 kJ/mol lower. The largest fall in a barrier was 41 kJ/mol (13%). The reaction enthalpies moved by a mean of 0.1 kJ/mol (0.04%). That leaves out 1 whose repeat hadn't ended.", "products_less_reactants": {"enthalpy_at_298_K_kJ_per_mol": {"ωB97M-V": 82.2, "PBE0-D3(BJ)": 95.1, "r²SCAN-D4": 87.2, "ωB97M(2)": 85.5, "CCSD(T)": 80.6}, "agreement": "The 5 values agree on its sign. They span 15 kJ/mol, or 18% of ωB97M-V's.", "its_parts_kJ_per_mol": {"ωB97M-V electronic energy": 92.1, "spin–orbit shift": 0.0, "PBE0-D3(BJ) zero-point energy": -13.3, "heating to 298 K": 3.4}, "PBE0-D3(BJ)_entropy_at_298_K_J_per_mol_K": 168, "ωB97M-V_Gibbs_energy_at_1_bar_kJ_per_mol": {"298 K": 32, "500 K": -3, "700 K": -38}, "D3(BJ)_dispersion's_part_of_PBE0's_value_kJ_per_mol": 13.7}, "barrier": {"path": "One step, in the reactant's spin, in which a hydrogen moves from the alkyl group's second carbon to the ligand's donor atom, whose bond to that group breaks. No other mechanism was searched, and one may be faster.", "search": "It's the lowest found in 40 tries with the learned potential OrbMol-v2, refined in PBE0-D3(BJ). Only the potential's own saddle, which lies close by, was followed downhill to both sides.", "check_against_measurements": "This kind of step is unchecked, as the check had no such case. A check on 9 measured activation energies (of β-hydride elimination from alkyls of B, Al and Ga, and of the decay of SiH4, Si2H6 and GeH4) missed its marks, as only 5 gave a saddle in PBE0. With ωB97M-V added for such saddles, 9 of the same cases give one, and ωB97M-V is off by a mean of 10 kJ/mol (6.3%), and most on Si2H6, whose saddle lies under its products. Its changes between like molecules are 83% off, and too few are clear for a verdict.", "from_the_separate_reactants_to_the_saddle_without_tunnelling": {"enthalpy_at_298_K_kJ_per_mol": {"ωB97M-V": 284.5, "PBE0-D3(BJ)": 276.0, "r²SCAN-D4": 262.4, "ωB97M(2)": 283.2, "CCSD(T)": 279.1}, "agreement": "The 5 values agree on its sign. They span 22 kJ/mol, or 8% of ωB97M-V's.", "its_parts_kJ_per_mol": {"ωB97M-V electronic energy": 300.2, "spin–orbit shift": 0.0, "PBE0-D3(BJ) zero-point energy": -15.0, "heating to 298 K": -0.7}, "PBE0-D3(BJ)_entropy_at_298_K_J_per_mol_K": -6, "ωB97M-V_Gibbs_energy_at_1_bar_kJ_per_mol": {"298 K": 286, "500 K": 287, "700 K": 287}, "D3(BJ)_dispersion's_part_of_PBE0's_value_kJ_per_mol": -2.4}, "saddle_in_PBE0-D3(BJ)": {"imaginary_wavenumber_cm⁻¹": 948, "breaking": [{"bond": "C–H", "length_Å": 1.747, "order": 0.27}, {"bond": "N–C", "length_Å": 1.567, "order": 0.83}], "forming": [{"bond": "N–H", "length_Å": 1.135, "order": 0.59}], "moving_hydrogen's_intrinsic_charge_e": 0.28, "centre's_intrinsic_charge_e": 0.36, "atoms_Å": "S 0.000 0.000 0.000; C 2.515 -1.790 -0.339; C 1.189 -2.420 0.011; N 0.242 -1.496 0.634; C -0.919 -2.165 1.190; H 2.406 -1.011 -1.094; H 2.976 -1.342 0.543; H 3.188 -2.553 -0.733; H 1.347 -3.219 0.741; H 0.732 -2.889 -0.871; H -0.589 -2.934 1.892; H -1.525 -2.646 0.409; H -1.535 -1.441 1.720; C -1.428 -1.966 -3.059; C -0.442 -0.906 -2.768; N -1.049 -0.335 -1.441; C -1.906 0.829 -1.704; H -1.039 -2.981 -3.063; H -2.098 -1.780 -3.894; H -1.712 -1.254 -1.488; H -0.368 -0.068 -3.464; H 0.563 -1.239 -2.511; H -1.305 1.685 -2.009; H -2.587 0.554 -2.510; H -2.474 1.080 -0.810"}}, "rates": {"method": "Transition-state theory for this one path, with no tunnelling or recrossing. It's capped where the step or its reverse would outrun the collisions of hard spheres 5 Å across. It's the forward rate alone, in the high-pressure limit, so a small molecule at a reactor's pressure can be far slower, and a surface far faster. The rates aren't checked against measurements, and an error of 10 kJ/mol changes one 8-fold at 300 °C. The methods share their entropies, whose error can be tenfold too, and isn't in the spread.", "200 °C": {"log10_of_the_rate_per_s": {"ωB97M-V": -18.7, "PBE0-D3(BJ)": -17.7, "r²SCAN-D4": -16.2, "ωB97M(2)": -18.5, "CCSD(T)": -18.1}, "spread_across_methods_in_powers_of_ten": 2.4, "in_ωB97M-V": {"set_by": "the saddle", "ΔH_kJ_per_mol": 285, "log10_of_the_prefactor_of_exp(−ΔH/RT)_per_s": 12.8}}, "300 °C": {"log10_of_the_rate_per_s": {"ωB97M-V": -13.1, "PBE0-D3(BJ)": -12.3, "r²SCAN-D4": -11.1, "ωB97M(2)": -13.0, "CCSD(T)": -12.6}, "spread_across_methods_in_powers_of_ten": 2.0, "in_ωB97M-V": {"set_by": "the saddle", "ΔH_kJ_per_mol": 285, "log10_of_the_prefactor_of_exp(−ΔH/RT)_per_s": 12.9}}, "400 °C": {"log10_of_the_rate_per_s": {"ωB97M-V": -9.1, "PBE0-D3(BJ)": -8.5, "r²SCAN-D4": -7.4, "ωB97M(2)": -9.0, "CCSD(T)": -8.7}, "spread_across_methods_in_powers_of_ten": 1.7, "in_ωB97M-V": {"set_by": "the saddle", "ΔH_kJ_per_mol": 285, "log10_of_the_prefactor_of_exp(−ΔH/RT)_per_s": 13.0}}}, "species": [{"species": "S(NEtMe)2", "name": "bis(ethylmethylamido)sulfur", "formula": "C6H16N2S", "spin": "singlet", "starts_relaxed": {"by the learned potential": 32, "by DFT, until clearly higher": 3}, "in_PBE0-D3(BJ)": {"bonds_to_the_centre": [{"ligand": "NEtMe", "count": 2, "distances_Å": {"S–N": 1.671}, "bond_order": 0.96, "relaxed_force_constant_N_per_m": 341, "ligand's_intrinsic_charge_e": -0.21}], "angles_degrees": {"N–S–N": [112]}, "centre's_charge_e": {"intrinsic": 0.41, "Bader": 0.91}, "dipole_moment_D": 2.21, "highest_filled_level_eV": -6.21, "orbital_gap_eV": 5.97, "zero_point_energy_kJ_per_mol": 585.4, "entropy_at_298_K_J_per_mol_K": 453, "strongest_harmonic_infrared_bands_[cm⁻¹,km/mol]": [[1029, 70], [2976, 68], [2991, 137], [3062, 77], [3132, 70]], "atoms_Å": "S 0.000 0.000 0.000; C -2.206 -2.046 2.529; C -2.044 -1.239 1.254; N -0.717 -1.351 0.673; C -0.383 -2.656 0.145; H -2.114 -3.119 2.351; H -1.452 -1.756 3.263; H -3.193 -1.871 2.960; H -2.210 -0.183 1.469; H -2.811 -1.545 0.526; H -1.071 -2.973 -0.652; H -0.415 -3.410 0.935; H 0.627 -2.630 -0.259; C -2.196 2.138 -0.749; C -1.976 0.916 -1.613; N -0.634 0.360 -1.509; C -0.295 -0.522 -2.605; H -2.083 1.906 0.310; H -3.201 2.530 -0.910; H -1.473 2.917 -0.997; H -2.118 1.192 -2.663; H -2.737 0.152 -1.392; H -0.956 -1.397 -2.668; H -0.368 0.022 -3.551; H 0.729 -0.872 -2.481"}}, {"species": "S(NHMe)(NEtMe)", "name": "(ethylmethylamido)(methylamido)sulfur", "formula": "C4H12N2S", "spin": "singlet", "starts_relaxed": {"by the learned potential": 36, "by DFT, until clearly higher": 3}, "in_PBE0-D3(BJ)": {"bonds_to_the_centre": [{"ligand": "NHMe", "count": 1, "distances_Å": {"S–N": 1.669}, "bond_order": 0.97, "relaxed_force_constant_N_per_m": 341, "ligand's_intrinsic_charge_e": -0.21}, {"ligand": "NEtMe", "count": 1, "distances_Å": {"S–N": 1.674}, "bond_order": 0.96, "relaxed_force_constant_N_per_m": 337, "ligand's_intrinsic_charge_e": -0.2}], "angles_degrees": {"N–S–N": [111]}, "centre's_charge_e": {"intrinsic": 0.41, "Bader": 0.92}, "dipole_moment_D": 2.53, "highest_filled_level_eV": -6.35, "orbital_gap_eV": 6.05, "zero_point_energy_kJ_per_mol": 437.9, "entropy_at_298_K_J_per_mol_K": 403, "strongest_harmonic_infrared_bands_[cm⁻¹,km/mol]": [[558, 145], [2977, 67], [3011, 68], [3083, 70], [3131, 61]], "atoms_Å": "S 0.000 0.000 0.000; C -1.337 2.297 -0.563; N -0.091 1.654 -0.206; H -2.139 1.855 0.030; H -1.599 2.195 -1.622; H -1.284 3.362 -0.324; H 0.730 2.077 -0.611; C -1.714 -2.231 -2.764; C -1.489 -0.913 -2.046; N -0.162 -0.809 -1.457; C 0.918 -0.666 -2.408; H -1.056 -2.348 -3.626; H -2.741 -2.288 -3.128; H -1.540 -3.068 -2.086; H -2.206 -0.812 -1.231; H -1.670 -0.078 -2.741; H 0.906 -1.490 -3.124; H 0.854 0.273 -2.977; H 1.869 -0.688 -1.878"}}, {"species": "C2H4", "name": "ethylene", "formula": "C2H4", "smiles": "C=C", "spin": "singlet"}], "run_times": ["search over shapes, conformers and spins, with the learned potential OrbMol-v2, 3 runs (6 to 25 atoms): 14 to 53 s each on 4 vCPUs (AMD EPYC, Intel Xeon).", "PBE0-D3(BJ) relaxations and vibrations, in the DFT code, 2 runs (19 to 25 atoms): 135 to 262 s each on 8 vCPUs (AMD EPYC).", "single points in four functionals, with PBE0's charges and bond orders, in the DFT code, 3 runs (19 to 25 atoms): 88 to 160 s each on 8 vCPUs (AMD EPYC).", "PBE0-D3(BJ) relaxations and vibrations, in the DFT code (6 atoms): 10 s on 4 vCPUs (AMD EPYC).", "single points in four functionals, with PBE0's charges and bond orders, in the DFT code (6 atoms): 17 s on 4 vCPUs (AMD EPYC).", "CCSD(T) in a triple-zeta basis, and MP2 in a quadruple-zeta one, in the DFT code, 2 runs (25 atoms): 519 to 547 s each on 32 vCPUs (AMD EPYC).", "CCSD(T) in a triple-zeta basis, and MP2 in a quadruple-zeta one, in the DFT code (19 atoms): 212 s on 16 vCPUs (AMD EPYC).", "CCSD(T) in a triple-zeta basis, and MP2 in a quadruple-zeta one, in the DFT code (6 atoms): 5 s on 4 vCPUs (AMD EPYC).", "search for the saddle point, with the learned potential OrbMol-v2 (25 atoms): 528 s on 4 vCPUs (AMD EPYC).", "PBE0-D3(BJ) saddle search and vibrations, in the DFT code (25 atoms): 163 s on 8 vCPUs (AMD EPYC)."]}